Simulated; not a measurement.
{"formula": "Sc4CBiSb", "space_group": "Cmcm", "property": "magnetic ground state among collinear orders", "method": {"name": "r²SCAN", "program": "dft", "known_error": "On metals with no moment on V to Ni or in an f shell in our tests, it told rightly whether a magnet has a net moment or is an antiferromagnet in 4 of 7, gave moments to 7 of 18 that have no magnetic order, and made weak magnets' moments several times too large. Its competing phases and elements may have used any of our builds. Put on one zero, their energies agreed within 0.13 meV per atom in nine of ten, but about one magnetic run in fifty ended in another state."}, "notes": ["The moments are spins alone, and a site's is that within a sphere whose radius is about 0.4 of its atom's shortest bond.", "A label such as Sc1 counts that element's sites, in the structure's order.", "The values with spin–orbit coupling rest on a further run, with no atom moved and the spins started along c. All the others leave it out.", "The polarisation is averaged over about 0.1 eV."], "caution": "Some of these results are doubtful; see the notes after them.", "structure": {"cell": {"a": 6.325, "b": 14.975, "c": 6.326}, "sites": [["Sc", "4c", 0, 0.0966, 0.25], ["Sc", "4c", 0, 0.4001, 0.25], ["Sc", "8d", 0.25, 0.25, 0], ["C", "4c", 0, 0.2489, 0.25], ["Bi", "4c", 0, 0.6023, 0.25], ["Sb", "4c", 0, 0.8938, 0.25]], "relaxed_in": "r²SCAN", "starting_structure": "a calculated one from the Alexandria database"}, "values": {"magnetic_order": "ferromagnetic", "kind_of_order_is_decided_in_this_method": false, "net_moment_μB_per_formula_unit": 1.18, "magnetisation_T": 0.091, "site_moments_μB": {"Sc1": 0.17, "Sc2": 0.18, "Sc3": 0.13, "C": -0.05}, "spin_polarisation_at_fermi_level_percent": 29, "with_spin_orbit": {"sizes_of_spin_moments_μB": {"Sc": 0.17}, "net_spin_moment_μB_per_formula_unit": 1.36}, "without_it_on_the_same_k_points": {"sizes_of_spin_moments_μB": {"Sc": 0.17}, "net_spin_moment_μB_per_formula_unit": 1.3}, "list_of_orders": [{"order": "parallel spins", "energy_meV_per_magnetic_atom": 0}, {"order": "no moments", "energy_meV_per_magnetic_atom": 0.9}]}, "ground_state": {"method": "r²SCAN", "program": "dft", "energy_above_hull_meV_per_atom": 2}, "notes_on_the_results": {"notes": ["By their coarse meshes of k-points, the list's energies can be several meV off.", "The magnetic order is undecided, since the lowest states are too close to rank with confidence. One of them has no moments, and the values are for another. DFT often gives a metal weak moments that the real one lacks, so this one's may not be real.", "This is the lowest state found from 21 collinear starts. The list's distances and energies, per Sc, are from rougher runs with fewer k-points, on the structure relaxed from parallel spins. With the two compared states relaxed and with the full k-points, the best other state lies 3.0 meV per Sc higher."]}}